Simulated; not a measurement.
{"formula": "V3FeRh2", "space_group": "Cmmm", "property": "magnetic ground state among collinear orders", "method": {"name": "r²SCAN", "program": "dft", "known_error": "On metals of V to Ni other than oxides and halides in our tests, it told rightly whether a magnet has a net moment or is an antiferromagnet in 82 of 96, made strong magnets' net moments 14% too large on average, and gave moments to 13 of 22 that have no magnetic order. Its competing phases and elements may have used any of our builds. Put on one zero, their energies agreed within 0.13 meV per atom in nine of ten, but about one magnetic run in fifty ended in another state."}, "notes": ["The moments are spins alone, and a site's is that within a sphere whose radius is about 0.4 of its atom's shortest bond.", "A label such as V1 counts that element's sites, in the structure's order.", "r²SCAN puts the magnetic metals Cr, Fe and Co too low in energy beside many of their compounds, so one that has been made can seem unstable, most of all where that element is among its competing phases.", "Plain r²SCAN's moments in the antiferromagnetic metals that we tested were about right where the measured ones are large, but 1 to 2 μB too high where those are about 2 μB or less. Plain r²SCAN also gives moments, small or large, to many metals that have no magnetic order."], "caution": "Some of these results are doubtful; see the notes after them.", "structure": {"cell": {"a": 3.932, "b": 11.825, "c": 6.902}, "sites": [["V", "4k", 0, 0, 0.2487], ["V", "8n", 0, 0.3303, 0.2409], ["Fe", "4i", 0, 0.1649, 0], ["Rh", "2b", 0.5, 0, 0], ["Rh", "2c", 0.5, 0, 0.5], ["Rh", "4j", 0, 0.167, 0.5]], "relaxed_in": "r²SCAN", "starting_structure": "a calculated one from the Alexandria database"}, "values": {"magnetic_order": "antiferromagnetic", "kind_of_order_is_decided_in_this_method": true, "net_moment_μB_per_formula_unit": 0.0, "site_moments_μB": {"V1": [1.35, -1.35], "V2": [1.33, -1.33], "Fe": [2.17, -2.17], "Rh1": [0.22, -0.22]}, "list_of_orders": [{"order": "the ground state's order (spins opposed in all of the Fe–V2 pairs at 2.53 Å, all of the Fe–V1 pairs at 2.63 Å, none of the V1–V1 pairs at 3.39 Å and all at 3.45 Å)", "energy_meV_per_magnetic_atom": -9.2}, {"order": "Fe opposed to V (spins opposed in all of the Fe–V2 pairs at 2.53 Å, all of the Fe–V1 pairs at 2.63 Å, none of the V1–V1 pairs at 3.39 Å and none at 3.45 Å)", "energy_meV_per_magnetic_atom": -5.8}, {"order": "spins opposed in 2/3 of the Fe–V2 pairs at 2.53 Å, all of the Fe–V1 pairs at 2.63 Å, none of the V1–V1 pairs at 3.39 Å and all at 3.45 Å (0.8 to 1.2 μB on V)", "energy_meV_per_magnetic_atom": -5.6}, {"order": "spins opposed in all of the Fe–V2 pairs at 2.53 Å, none of the Fe–V1 pairs at 2.63 Å, none of the V1–V1 pairs at 3.39 Å and none at 3.45 Å (0.9 μB on V)", "energy_meV_per_magnetic_atom": 0}]}, "ground_state": {"method": "r²SCAN", "program": "dft", "energy_above_hull_meV_per_atom": 136}, "notes_on_the_results": {"notes": ["By their coarse meshes of k-points, the list's energies can be several meV off.", "Spins are opposed in all of the Fe–V2 pairs at 2.57 Å and in all of the Fe–V1 pairs at 2.60 Å. The spins form alternating (001) layers, 1.7 to 3.5 Å apart.", "This is the lowest state found from 70 collinear starts. The list's distances and energies, per V or Fe atom, are from rougher runs with fewer k-points, on the structure relaxed from parallel spins. With the two compared states relaxed and with the full k-points, this state lies 16.3 meV per V or Fe atom below the state that parallel spins led to. Some spins of a parallel start turned over by themselves, so there is no relaxed parallel state to compare with. The list leaves out further states, from −2.1 up."]}}